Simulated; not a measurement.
{"formula": "AcBi3S6", "space_group": "P2_1/m", "property": "point defect", "of": {"defect": "interstitial S"}, "method": {"name": "HSE06 supercell at one k-point, with the atoms held where r²SCAN+rVV10 left them after a search in PBEsol, and corrected for its size", "program": "VASP 6.6.1, with our DFT code for the band gap and the permittivities, and pydefect 0.10.1 for the correction", "known_error": "This sort of defect wasn't checked systematically, but donors' levels deeper than 0.1 eV were 0.3 eV from measured ones on average, and anion vacancies' 0.5 eV."}, "notes": ["Charges from +4 to −2 were calculated, in a supercell of 60 atoms whose images lie 11.6 Å apart. There, at one mean-value k-point, away from Γ, VASP relaxed 23 defect structures with PBEsol, and then, with r²SCAN+rVV10, the best at each charge that the defect held. A relaxation stops, often at its first step in the second functional, once it is predicted to gain under 4 meV more in the first or 8 meV in the second, and that gain is counted. One that runs out of steps may have up to 50 meV left. The size correction (after Kumagai and Oba) uses a static permittivity of 22 to 51 by axis.", "Only its likeliest places were calculated, so a lower one may have been missed. Only the nearest neighbours are listed, so longer bonds may be left out.", "The remaining notes are on the crystal's structure and ground state.", "Without spin–orbit coupling, the gap in r²SCAN+rVV10 of a compound of Pb, Bi or Po can be far wider than the real one, as it is in PbTe and Bi₂Te₃.", "With spin–orbit coupling a gap in r²SCAN+rVV10 is usually too narrow, so it needn't be nearer the real one than the gap without."], "values": {"host_band_gap_eV": 2.04, "stable_charges": [4, 2, 0, -2], "further_charges_may_be_stable": true, "transition_levels": [{"charges": "+4/+2", "above_valence_band_eV": 0.34, "below_conduction_band_eV": 1.7}, {"charges": "+2/0", "above_valence_band_eV": 0.89, "below_conduction_band_eV": 1.15}, {"charges": "0/-2", "above_valence_band_eV": 1.63, "below_conduction_band_eV": 0.41}]}, "structure": {"cell": {"a": 11.604, "b": 4.088, "c": 11.766, "beta": 107.63}, "sites": [["Bi", "2e", 0.0551, 0.25, 0.1645], ["Bi", "2e", 0.3445, 0.25, 0.9042], ["Bi", "2e", 0.814, 0.25, 0.5206], ["Ac", "2e", 0.4545, 0.25, 0.3059], ["S", "2e", 0.0256, 0.25, 0.3835], ["S", "2e", 0.0996, 0.25, 0.9259], ["S", "2e", 0.3816, 0.25, 0.5353], ["S", "2e", 0.5745, 0.25, 0.8969], ["S", "2e", 0.6994, 0.25, 0.2486], ["S", "2e", 0.7572, 0.25, 0.7247]], "relaxed_in": "r²SCAN+rVV10", "starting_structure": "a calculated one from the Open Quantum Materials Database"}, "ground_state": {"method": "r²SCAN+rVV10", "program": "our DFT code", "energy_above_hull_meV_per_atom": 0, "magnetic_order": "none"}, "notes_on_the_results": {"notes": ["VASP then ran HSE06 on seven of the defect's structures and on the perfect cell, with the atoms held. Those are the states that were stable in r²SCAN or might become so, and the hybrid hasn't tested any other charge. The valence-band top is the perfect cell's highest level, moved by r²SCAN's step from its k-point to the true top, and the gap of 2.0 eV is HSE06's by our DFT code. These values leave out spin–orbit coupling, which narrows the ground state's gap by 0.62 eV.", "As the Fermi level rises through the gap, the defect's charge goes from +4 to +2, then 0, then −2. (+4/+2) lies 0.34 eV above the valence-band top and 1.70 eV below the conduction-band bottom. It takes more than one electron at once (negative U), and there the charge +3 lies 0.16 eV higher. (+2/0) lies 0.89 eV above the valence-band top and 1.15 eV below the conduction-band bottom. It takes more than one electron at once (negative U), and there the charge +1 lies 0.65 eV higher. (0/−2) lies 1.63 eV above the valence-band top and 0.41 eV below the conduction-band bottom. It takes more than one electron at once (negative U), and there the charge −1 lies 0.79 eV higher.", "Counting from the valence-band top, the study from r²SCAN+rVV10's energies, in the same gap, has (+4/+3) at 0.26 eV; (+3/+2) at 0.32 eV; (+2/0) at 0.89 eV; (0/−2) at 1.55 eV.", "At a charge of −2, it has 3 Bi at 2.63 to 2.72 Å and 5 S at 3.01 to 3.13 Å. At a charge of 0, it has 1 S at 2.10 Å, and one S atom has moved 1.2 Å away from it. At a charge of +2, it has 2 S at 2.04 to 2.10 Å. At a charge of +4, it has 3 S at 2.02 to 2.12 Å.", "The search stops at a charge of +4, though the defect has more electrons to lose. So a level may be missing where the Fermi level is low. Not every starting structure settled in the search for a distortion that traps a hole at a charge of −2, so a lower state at a charge of −1 may have been missed."]}, "run_times": {"this_property": ["Our DFT code, r²SCAN single point, 2 runs (20 atoms): 63 s (18 k-points) and 72 s (84 k-points) on 4 vCPUs (Intel Xeon).", "Our DFT code, r²SCAN single point with band energies, 3 runs (20 atoms, 18 k-points): from 47 s (bands at 35 k-points) to 75 s (bands at 67 k-points) on 4 vCPUs (Intel Xeon), summing to 3.2 min.", "Our DFT code, r²SCAN single point with band energies (20 atoms, 48 k-points, bands at 4 k-points): 26 s on 16 vCPUs (Intel Xeon).", "Our DFT code, HSE06 single point with band energies (20 atoms, 15 k-points, bands at 3 k-points): 1.9 min on 32 vCPUs (Intel Xeon).", "Our DFT code, r²SCAN DFPT Γ-point phonons, permittivity and Born charges with their ground state (20 atoms, 36 k-points, 144-point k-mesh for the field's response in a reduced basis): 36 min on 16 vCPUs (Intel Xeon).", "Our DFT code, r²SCAN DFPT permittivity and Born charges with their ground state (20 atoms, 120 k-points, 384-point k-mesh for the field's response in a reduced basis): 20 min on 16 vCPUs (Intel Xeon).", "pydefect, finite-size charge corrections, 30 runs: 1 to 3 s each on 4 vCPUs (AMD EPYC), summing to 71 s.", "Its runs, timed or not, include those on the perfect crystal, and the semilocal search for the defect's structures."]}}